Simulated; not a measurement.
{"formula": "Y4Co3In16", "space_group": "P4/mmm", "property": "relaxed structure and formation energy", "method": {"name": "r²SCAN", "program": "dft", "known_error": "On magnetic metals in our tests, it missed measured formation enthalpies by 0.08 eV per atom and volumes by 2% on average. Its competing phases and elements may have used any of our builds. Put on one zero, their energies agreed within 0.13 meV per atom in nine of ten, but about one magnetic run in fifty ended in another state."}, "notes": ["A learned potential took the relaxation's first steps, and DFT finished it. No distortion of lower symmetry was looked for, except any that an order of spins or orbitals brings, so the crystal may be unstable against one.", "The hull is built from a list of measured and predicted phases of these elements, in the same method. Most of those were relaxed by a learned potential and then loosely by DFT, which in a few left the potential's cell as it was.", "In our tests the cohesive energies of 22 transition metals missed by 0.4 eV per atom on average, and a compound carries its elements' errors in proportion.", "The states at the Fermi level are averaged over about 0.1 eV.", "A label such as Co1 counts that element's sites, in the structure's order.", "The formation energy is relative to hcp Y (ferromagnetic in r²SCAN, unlike the real metal; the moments lower that metal by about 40 meV per Y atom), ferromagnetic fcc Co (lower in r²SCAN than its usual form) and tetragonal In.", "Our list of phases has no other structure of this formula, so none was compared.", "r²SCAN puts the magnetic metals Cr, Fe and Co too low in energy beside many of their compounds, so one that has been made can seem unstable, most of all where that element is among its competing phases. In our tests, the formation energies of CoSb, Co₂P, Zr₂Co, HfCo₂, FeGe, FeSi and Cr₃Si lay about 0.1 to 0.2 eV per atom above measured ones, but those of Pt's alloys with Cr or Fe (CrPt₃, FePt, FePt₃ and Fe₃Pt) lay about as far below."], "caution": "Some of these results are doubtful; see the notes after them.", "values": {"formation_energy_eV_per_atom": -0.337, "energy_above_hull_meV_per_atom": 34, "cohesive_energy_eV_per_atom": 3.34, "band_gap_eV": 0.0, "states_at_fermi_level_per_eV_per_atom": 0.24, "unenhanced_sommerfeld_coefficient_mJ_per_K2_per_mol_of_atoms": 0.56, "density_g_per_cm3": 7.66, "volume_Å3_per_atom": 22.32, "magnetic_order": "antiferromagnetic", "kind_of_order_is_decided_in_this_method": false, "net_moment_μB_per_formula_unit": 0.0, "dimensions_of_bonding": 3, "is_polar": false, "nearest_neighbours_Å": {"Co–In": 2.5, "In–In": 2.85, "Y–In": 3.22}, "neighbours": {"Y": "12 In (4 at 3.22, 4 at 3.26 and 4 at 3.31 Å)", "Co1": "6 In (4 at 2.50 and 2 at 2.54 Å) [octahedron]", "Co2": "8 In at 2.71 Å [cube]", "In1 and In3": "1 Co at 2.50 to 2.54 Å, 4 In at 2.97 to 3.16 Å and 4 Y at 3.26 to 3.31 Å", "In2": "8 In (4 at 3.16 and 4 at 3.23 Å) and 4 Y at 3.26 Å [cuboctahedron]", "In4": "2 Co at 2.71 Å, 7 In at 2.85 to 3.26 Å and 2 Y at 3.22 Å"}, "shortest_distances_of_other_pairs_Å": {"Y–Co": 3.68}, "lowest_mixture_of_other_formulas": [{"formula": "Y2CoIn8", "space_group": "P4/mmm", "share_of_atoms": 0.957, "formation_energy_eV_per_atom": -0.388, "structure_is_from": "the Materials Project"}, {"formula": "Co", "share_of_atoms": 0.043}], "energy_above_that_mixture_meV_per_atom": 34}, "structure": {"cell": {"a": 6.514, "c": 12.1}, "sites": [["Y", "4i", 0, 0.5, 0.196], ["Co", "1a", 0, 0, 0], ["Co", "2e", 0, 0.5, 0.5], ["In", "2g", 0, 0, 0.2099], ["In", "2h", 0.5, 0.5, 0.1948], ["In", "4j", 0.2719, 0.2719, 0], ["In", "8r", 0.2503, 0.2503, 0.3823]], "relaxed_in": "r²SCAN", "before_relaxation": {"source": "a guess, made by putting other elements into another crystal's structure, and relaxing or resizing it with learned potentials", "space_group": "P4/mmm", "cell": {"a": 6.522, "c": 12.077}, "sites": [["Y", "4i", 0, 0.5, 0.195], ["Co", "1a", 0, 0, 0], ["Co", "2e", 0, 0.5, 0.5], ["In", "2g", 0, 0, 0.2092], ["In", "2h", 0.5, 0.5, 0.1974], ["In", "4j", 0.2719, 0.2719, 0], ["In", "8r", 0.2502, 0.2502, 0.3824]]}}, "notes_on_the_results": {"notes": ["The relaxed crystal is itself among the listed phases, one built by analogy with a form of Y₄Co₃Ga₁₆.", "The magnetic order is undecided, since the lowest states are too close to rank with confidence. Only some starts reach its moments, and DFT often gives such a metal moments that the real one lacks, so this one's may not be real."]}, "run_times": {"relaxation_and_ground_state": ["The learned potential PET-OMat, first guess at the structure, which DFT may not use (23 atoms): 10 s on 4 vCPUs (AMD EPYC).", "r²SCAN single point, 3 runs (23 atoms): from 21 s (64 k-points, light settings) to 70 s (16 k-points, spin-polarised) on 4 vCPUs (Intel Xeon), summing to 2.3 min.", "r²SCAN single point, 11 runs: from 11 s (23 atoms, 192 k-points) to 4.5 min (92 atoms, 16 k-points, spin-polarised, light settings) on 16 vCPUs, summing to 12 min.", "r²SCAN relaxation, 3 runs (23 atoms): from 21 s (72 k-points, 4 steps) to 95 s (192 k-points, spin-polarised, 5 steps) on 16 vCPUs (Intel Xeon), summing to 2.3 min.", "r²SCAN single point with band energies (23 atoms, 192 k-points, bands at 107 k-points, spin-polarised): 2.4 min on 16 vCPUs (Intel Xeon).", "Together these used 4.7 vCPU-hours."]}}